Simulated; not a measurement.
{"material": "P4₂/mnm RuO₂(110) on Fm-3m TbTe(100)", "family": "joints between two conductors", "design": {"substrate": "TbTe", "film": "RuO2", "fit": 1}, "method": "One abrupt interface between two stoichiometric slabs in vacuum, at 0 K, with the film strained to the substrate. Indices are on the axes of each space group's standard setting. Each crystal was relaxed beforehand in r²SCAN+rVV10 in VASP. The learned potential PET-MAD ranked its faces and endings, and with D3 chose the arrangement, and but for magnetic metals and some other magnets set the film's thinning and inner displacements and each slab's far face, which DFT holds as they are. r²SCAN+rVV10 in our DFT code (PAW, 480 eV, dipole correction) relaxed up to 6 Å on each side of the interface, and the same atoms of each slab alone, for up to three pairs of endings. The values are those of the pair with the highest work of separation less the cost of its two cuts, which is the potential's less what the bare slabs gain in DFT.", "check_against_measurements": {"summary": "The works were compared with published values for 30 pairs. The 6 pairs of solid elements, whose values rest on estimated surface energies, were 0.27 J/m² off (root mean square), but the 24 of a metal on a carbide, nitride or boride, mostly measured as liquid drops and then raised by 28% (the median by which the solid metals' calculated surface energies exceed their liquids' measured surface tensions), were 1.3 J/m² too high on average, and their differences hardly beat predicting none (1.15 against 1.26 J/m²). The work functions of 41 faces, nearly all of elements, were 0.31 eV off, and 0.11 eV too low on average. Works between other compounds, and the distance, are unchecked. About a fifth of the library was added after this comparison: most of its magnets, ordered alloys and semimetals, every crystal of over 24 atoms, and those with Pr, Nd or a noble gas.", "properties": {"work of separation": {"bar": "missed, with an error in a change of 1.18 J/m², against a bar of 0.45 and 1.44 for predicting no change", "least_change_taken_as_resolved": "1.45 J/m²"}, "contact potential": {"bar": "missed, with an error in a change of 0.41 eV, against a bar of 0.30 and 0.82 for predicting no change", "least_change_taken_as_resolved": "0.45 eV"}}}, "known_limit": "Where our DFT code holds a lanthanide's 4f shell in the core, it uses pslibrary's PAW files with an added f projector. That projector was set by agreement with VASP, so a repeat in VASP isn't wholly independent.", "warnings": ["The 4f electrons of Tb are held in the core, as for a trivalent atom, by pslibrary's PAW files with an added f projector that was set by agreement with VASP.", "Nothing tests how far the two crystals would react in time, or whether this interface could be grown. Other faces, endings or oxygen contents can give very different values."], "caution": "Some of these results are doubtful; see the notes after them.", "substrate": {"formula": "TbTe", "space_group": "Fm-3m", "lattice_lengths_A": [6.145, 6.145, 6.145], "face": "(100)", "cells_in_the_ending": 1, "outer_planes_before_relaxing": "TbTe, TbTe at 3.1 Å", "on_the_relaxed_bare_face": "each element's outermost atom lies at a depth of 0.0 Å for Te and 0.7 Å for Tb", "bare_work_function_eV": 3.31}, "film": {"formula": "RuO2", "space_group": "P4_2/mnm", "lattice_lengths_A": [4.469, 4.469, 3.11], "face": "(110)", "cells_in_the_ending": 1, "outer_planes_before_relaxing": "O, Ru₂O₂ at 1.2 Å, O at 2.5 Å", "on_the_relaxed_bare_face": "each element's outermost atom lies at a depth of 0.0 Å for O and 1.1 Å for Ru", "note": "The lattice lengths are the unstrained crystal's, and the bare levels the strained film's.", "bare_work_function_eV": 5.5}, "fit": "2 cells of RuO₂(110) on 2 of TbTe(100), with [1-10] along [001], in 37.8 Å² and 64 atoms; the film is strained by −1.2% and −2.8% in the plane and +0.8% along its normal", "values": {"work_of_separation_J_per_m2": 3.6, "shortest_distance_across_A": 2.19, "contact_potential_eV": 2.18}, "standard_errors": {}, "definitions": {"work_of_separation_J_per_m2": "The energy to part the interface into two relaxed slabs, with the film still strained.", "shortest_distance_across_A": "The shortest distance between an atom of the substrate and one of the film.", "contact_potential_eV": "The film's work function less the substrate's, on the bare faces that join."}, "search": ["the learned potential PET-MAD, with D3's dispersion, relaxed 32 placings, and has a work of separation of 3.35 J/m² for this one", "TbTe ends, before relaxing and in one cell of its face, in TbTe, TbTe at 3.1 Å", "RuO₂ ends, before relaxing and in one cell of its face, in O, Ru₂O₂ at 1.2 Å, O at 2.5 Å", "the potential has no spin, and was given Y in place of Tb"], "other_endings": [], "bonding": "shortest distance across 2.19 Å (O–Tb, the film's atom first); contacts within 1.17 times their covalent radii and 0.7 Å of both atoms' shortest: O–Tb 15.9 per nm² at 2.19–2.31 Å, Ru–Tb 5.3 per nm² at 2.81–2.85 Å", "structure": {"cell_A": [[4.345, 4.345, 0.0], [-4.345, 4.345, 0.0], [0.0, 0.0, 38.4]], "symbols": "Tb Te Tb Te Tb Te Tb Te Tb Te Tb Te Tb Te Tb Te O Ru Ru O O O O Ru Ru O O O O Ru Ru O O O O Ru Ru O O O O Ru Ru O O O O Ru Ru O O O O Ru Ru O O O O Ru Ru O O O", "substrate_atoms": 16, "positions_from_the_learned_potential_A": [[-2.16, 6.48, 7.77], [0.02, 8.65, 7.14], [0.02, 8.65, 10.25], [-2.15, 6.48, 10.71], [-2.15, 6.48, 13.78], [0.02, 8.66, 13.54], [-4.03, 4.58, 17.98], [-1.96, 6.68, 16.73], [2.19, 6.48, 7.77], [0.02, 4.3, 7.14], [0.02, 4.3, 10.25], [2.19, 6.48, 10.71], [2.17, 6.47, 13.78], [0.0, 4.29, 13.54], [-0.26, 4.02, 18.0], [2.0, 6.29, 16.73], [-0.0, 6.45, 31.26], [-2.17, 4.27, 29.95], [1.08, 5.36, 30.13], [-1.91, 2.36, 30.09], [-0.25, 4.02, 30.1], [0.0, 6.45, 28.83], [-2.17, 4.28, 28.08], [0.0, 6.45, 26.89], [-1.09, 3.19, 26.85], [0.25, 4.53, 26.87], [1.92, 6.2, 26.87], [-2.17, 4.28, 25.62], [0.0, 6.45, 24.93], [-2.17, 4.28, 23.68], [1.09, 5.36, 23.69], [-1.92, 2.35, 23.67], [-0.25, 4.03, 23.68], [0.0, 6.45, 22.45], [-2.17, 4.28, 21.73], [0.01, 6.46, 20.56], [-1.11, 3.16, 20.51], [0.26, 4.54, 20.19], [1.92, 6.19, 20.48], [-2.15, 4.29, 19.06], [2.17, 4.28, 31.26], [0.0, 2.1, 29.95], [-1.09, 7.54, 30.13], [-4.09, 4.53, 30.09], [-2.43, 6.19, 30.1], [2.17, 4.28, 28.83], [0.0, 2.11, 28.08], [2.17, 4.28, 26.89], [-3.26, 5.36, 26.85], [-1.92, 6.7, 26.87], [-0.25, 8.37, 26.87], [0.0, 2.1, 25.62], [2.17, 4.28, 24.93], [0.0, 2.1, 23.68], [-1.09, 7.54, 23.69], [-4.1, 4.53, 23.67], [-2.42, 6.2, 23.68], [2.17, 4.28, 22.45], [0.01, 2.11, 21.73], [2.19, 4.28, 20.56], [-3.21, 5.41, 20.51], [-1.89, 6.73, 20.49], [-0.24, 8.39, 20.15], [0.02, 2.12, 19.06]], "relaxed_positions_A": [[-2.16, 6.48, 7.77], [0.02, 8.65, 7.14], [0.02, 8.65, 10.25], [-2.15, 6.48, 10.71], [-2.11, 6.52, 13.85], [0.06, 8.69, 13.5], [-3.95, 4.67, 17.92], [-1.88, 6.75, 16.77], [2.19, 6.48, 7.77], [0.02, 4.3, 7.14], [0.02, 4.3, 10.25], [2.19, 6.48, 10.71], [2.21, 6.49, 13.84], [0.03, 4.32, 13.49], [-0.15, 4.13, 18.25], [2.11, 6.39, 16.75], [-0.19, 6.27, 31.37], [-2.36, 4.09, 30.06], [0.89, 5.18, 30.25], [-2.11, 2.17, 30.2], [-0.45, 3.83, 30.21], [-0.19, 6.26, 28.95], [-2.36, 4.09, 28.19], [-0.19, 6.26, 27.0], [-1.28, 3.0, 26.96], [0.06, 4.34, 26.98], [1.73, 6.01, 26.98], [-2.36, 4.09, 25.73], [-0.19, 6.26, 25.04], [-2.36, 4.09, 23.79], [0.89, 5.18, 23.81], [-2.12, 2.16, 23.76], [-0.44, 3.84, 23.82], [-0.18, 6.22, 22.58], [-2.31, 4.15, 21.84], [-0.09, 6.46, 20.69], [-1.17, 3.11, 20.65], [0.22, 4.5, 20.5], [1.86, 6.14, 20.56], [-2.14, 4.31, 19.18], [1.98, 4.09, 31.37], [-0.19, 1.91, 30.06], [-1.28, 7.35, 30.25], [-4.28, 4.34, 30.2], [-2.62, 6.0, 30.21], [1.98, 4.09, 28.95], [-0.19, 1.92, 28.19], [1.98, 4.09, 27.0], [-3.45, 5.18, 26.96], [-2.11, 6.51, 26.98], [-0.44, 8.19, 26.98], [-0.19, 1.92, 25.73], [1.98, 4.09, 25.04], [-0.19, 1.92, 23.79], [-1.28, 7.35, 23.79], [-4.29, 4.33, 23.75], [-2.61, 6.02, 23.8], [1.94, 4.1, 22.58], [-0.13, 1.97, 21.84], [2.18, 4.2, 20.69], [-3.31, 5.32, 20.62], [-2.0, 6.63, 20.64], [-0.34, 8.29, 19.85], [0.03, 2.14, 19.18]], "largest_force_eV_per_A": 0.075}, "notes_on_the_results": {"warnings": ["The joined cell has rearranged, moving an atom of Tb in TbTe by 1.5 Å, and another search could end elsewhere."]}, "run_times": ["structure search with the learned potential PET-MAD and D3 (64 atoms): 215 s on 16 vCPUs (AMD EPYC).", "r²SCAN+rVV10 relaxation of a slab in our DFT code, 3 runs (16 to 64 atoms): 34 to 1,047 s each on 16 vCPUs (Intel Xeon).", "r²SCAN+rVV10 single point of a slab in our DFT code, 3 runs (16 to 64 atoms): 31 to 129 s each on 16 vCPUs (Intel Xeon)."]}